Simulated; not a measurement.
{"formula": "C15H13F", "space_group": "Cc", "property": "electric field gradients and quadrupole couplings", "method": {"name": "r²SCAN+rVV10", "program": "dft", "known_error": "In our tests on 74 crystals, 83 quadrupole couplings of various elements lay typically 10% from the measured ones, and within 25% four times in five, though small ones can be far off."}, "notes": ["The gradients are for atoms at rest. Vzz is the tensor's principal value of largest size. A coupling is the size of eQVzz/h, for the isotope's tabulated quadrupole moment Q (Stone, IAEA, INDC(NDS)-0833, 2021). A site's number counts its element's sites in the structure's order.", "Our tests had no ²H. Where water or a CH₃, NH₃ or NH₄ group turns, a measured coupling is an average, and can be far smaller.", "The remaining notes are on the crystal's structure and ground state.", "In a crystal of molecules, the gap in r²SCAN+rVV10 was typically 35 to 45% narrower than by G₀W₀ in our tests."], "caution": "Some of these results are doubtful; see the notes after them.", "structure": {"cell": {"a": 7.68, "b": 17.236, "c": 8.01, "beta": 92.86}, "sites": [["C", "4a", 0, 0.0322, 0], ["C", "4a", 0.0069, 0.2703, 0.5576], ["C", "4a", 0.0523, 0.0901, 0.1128], ["C", "4a", 0.1819, 0.2661, 0.5575], ["C", "4a", 0.2371, 0.1378, 0.7001], ["C", "4a", 0.2416, 0.3942, 0.4235], ["C", "4a", 0.2718, 0.1904, 0.5732], ["C", "4a", 0.291, 0.3361, 0.5386], ["C", "4a", 0.3241, 0.0671, 0.7116], ["C", "4a", 0.3456, 0.4591, 0.4036], ["C", "4a", 0.3718, 0.291, 0.0524], ["C", "4a", 0.3987, 0.1708, 0.4608], ["C", "4a", 0.4499, 0.3443, 0.6307], ["C", "4a", 0.4456, 0.0472, 0.596], ["C", "4a", 0.4832, 0.0997, 0.4706], ["H", "4a", 0.0118, 0.5084, 0.1038], ["H", "4a", 0.0791, 0.4145, 0.8805], ["H", "4a", 0.0804, 0.0188, 0.4859], ["H", "4a", 0.1743, 0.0848, 0.1859], ["H", "4a", 0.1223, 0.3877, 0.3472], ["H", "4a", 0.1433, 0.1525, 0.792], ["H", "4a", 0.2793, 0.2795, 0.9469], ["H", "4a", 0.2969, 0.2904, 0.1651], ["H", "4a", 0.2977, 0.028, 0.813], ["H", "4a", 0.3077, 0.5024, 0.3105], ["H", "4a", 0.4306, 0.212, 0.3648], ["H", "4a", 0.4273, 0.3485, 0.0385], ["H", "4a", 0.4933, 0.2989, 0.717], ["F", "4a", 0.4316, 0.1583, 0.058]], "relaxed_in": "r²SCAN+rVV10", "starting_structure": "a measured one from the Crystallography Open Database"}, "values": {"sites": {"C1": {"Vzz_1e21_V_per_m2": 3.0, "asymmetry": 0.11}, "C2": {"Vzz_1e21_V_per_m2": 4.23, "asymmetry": 0.96}, "C3": {"Vzz_1e21_V_per_m2": 3.04, "asymmetry": 0.08}, "C4": {"Vzz_1e21_V_per_m2": 1.05, "asymmetry": 0.73}, "C5": {"Vzz_1e21_V_per_m2": 2.85, "asymmetry": 0.17}, "C6": {"Vzz_1e21_V_per_m2": 3.0, "asymmetry": 0.14}, "C7": {"Vzz_1e21_V_per_m2": 2.52, "asymmetry": 0.55}, "C8": {"Vzz_1e21_V_per_m2": 2.46, "asymmetry": 0.6}, "C9": {"Vzz_1e21_V_per_m2": 3.06, "asymmetry": 0.07}, "C10": {"Vzz_1e21_V_per_m2": 3.04, "asymmetry": 0.15}, "C11": {"Vzz_1e21_V_per_m2": 0.93, "asymmetry": 0.44}, "C12": {"Vzz_1e21_V_per_m2": 2.83, "asymmetry": 0.17}, "C13": {"Vzz_1e21_V_per_m2": 2.82, "asymmetry": 0.19}, "C14": {"Vzz_1e21_V_per_m2": 2.95, "asymmetry": 0.11}, "C15": {"Vzz_1e21_V_per_m2": 2.97, "asymmetry": 0.16}, "H1": {"Vzz_1e21_V_per_m2": 2.85, "asymmetry": 0.06, "Vzz_axis": "towards a neighbouring C", "isotope": "2H", "quadrupole_coupling_size_MHz": 0.197, "highest_NQR_line_MHz": 0.151}, "H2": {"Vzz_1e21_V_per_m2": 2.89, "asymmetry": 0.05, "Vzz_axis": "towards a neighbouring C", "isotope": "2H", "quadrupole_coupling_size_MHz": 0.2, "highest_NQR_line_MHz": 0.153}, "H3": {"Vzz_1e21_V_per_m2": 2.88, "asymmetry": 0.05, "Vzz_axis": "towards a neighbouring C", "isotope": "2H", "quadrupole_coupling_size_MHz": 0.199, "highest_NQR_line_MHz": 0.152}, "H4": {"Vzz_1e21_V_per_m2": 2.88, "asymmetry": 0.06, "Vzz_axis": "towards a neighbouring C", "isotope": "2H", "quadrupole_coupling_size_MHz": 0.199, "highest_NQR_line_MHz": 0.152}, "H5": {"Vzz_1e21_V_per_m2": 2.85, "asymmetry": 0.06, "Vzz_axis": "towards a neighbouring C", "isotope": "2H", "quadrupole_coupling_size_MHz": 0.197, "highest_NQR_line_MHz": 0.151}, "H6": {"Vzz_1e21_V_per_m2": 2.85, "asymmetry": 0.06, "Vzz_axis": "towards a neighbouring C", "isotope": "2H", "quadrupole_coupling_size_MHz": 0.197, "highest_NQR_line_MHz": 0.15}, "H7": {"Vzz_1e21_V_per_m2": 2.75, "asymmetry": 0.03, "Vzz_axis": "towards a neighbouring C", "isotope": "2H", "quadrupole_coupling_size_MHz": 0.19, "highest_NQR_line_MHz": 0.144}, "H8": {"Vzz_1e21_V_per_m2": 2.76, "asymmetry": 0.04, "Vzz_axis": "towards a neighbouring C", "isotope": "2H", "quadrupole_coupling_size_MHz": 0.191, "highest_NQR_line_MHz": 0.145}, "H9": {"Vzz_1e21_V_per_m2": 2.88, "asymmetry": 0.05, "Vzz_axis": "towards a neighbouring C", "isotope": "2H", "quadrupole_coupling_size_MHz": 0.199, "highest_NQR_line_MHz": 0.152}, "H10": {"Vzz_1e21_V_per_m2": 2.87, "asymmetry": 0.05, "Vzz_axis": "towards a neighbouring C", "isotope": "2H", "quadrupole_coupling_size_MHz": 0.199, "highest_NQR_line_MHz": 0.152}, "H11": {"Vzz_1e21_V_per_m2": 2.91, "asymmetry": 0.06, "Vzz_axis": "towards a neighbouring C", "isotope": "2H", "quadrupole_coupling_size_MHz": 0.201, "highest_NQR_line_MHz": 0.154}, "H12": {"Vzz_1e21_V_per_m2": 2.83, "asymmetry": 0.03, "Vzz_axis": "towards a neighbouring C", "isotope": "2H", "quadrupole_coupling_size_MHz": 0.195, "highest_NQR_line_MHz": 0.148}, "H13": {"Vzz_1e21_V_per_m2": 2.86, "asymmetry": 0.06, "Vzz_axis": "towards a neighbouring C", "isotope": "2H", "quadrupole_coupling_size_MHz": 0.197, "highest_NQR_line_MHz": 0.151}, "F": {"Vzz_1e21_V_per_m2": 26.7, "asymmetry": 0.22}}}, "ground_state": {"method": "r²SCAN+rVV10", "program": "dft", "energy_above_hull_meV_per_atom": 170, "magnetic_order": "none"}, "notes_on_the_results": {"notes": ["Where the asymmetry is near 1, Vzz's sign and axis say little.", "The remaining notes are on the crystal's structure and ground state.", "Its volume ends 6% smaller than in the measured structure from which it began. The calculation leaves out thermal and zero-point expansion."]}, "run_times": {"this_property": ["r²SCAN+rVV10 single point with electric field gradients (58 atoms, 90 k-points): 22 s on 16 vCPUs (AMD EPYC)."]}}